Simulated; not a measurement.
{"formula": "ZrO2", "space_group": "P2_1/c", "property": "a dopant's or impurity's charge states, levels and formation energy", "of": {"defect": "interstitial Ar"}, "series": ["Guests between the atoms in ZrO2 (P2_1/c)", "Ar between the atoms in different crystals"], "results": {"r²SCAN": {"method": {"name": "r²SCAN supercell at one k-point, searched from several starting structures in PBEsol, corrected for its size, and set against HSE06's band edges, with the energies of the states that are stable or nearly so from a larger supercell of 144 atoms", "program": "VASP 6.6.1 for the supercells and the alignment of the band edges, and our DFT code for the host's permittivities, gap in HSE06 and competing phases, with our own scripts for the search, the relaxations and the size correction", "known_error": "As it's run here, against 10 measured levels of interstitials (all in Si or Ge), this method was 0.08 eV off on average, or 7% of the gap (18% at worst), where guessing mid-gap is 27% off. Any that it didn't find in the gap (2) count as at its edge. That passed our mark. The tests of the method as it's run here weren't blind: the calculation, and our rules for which values count, were refined after results on those cases had been seen, though nothing was fitted to them. Formation energies were checked only for 8 interstitial 3d metals in Si, and were 0.43 eV (16%) from measured ones on average, and mostly too low.", "formation_energies": "They are VASP's, all lowered by 0.02 eV, which is our DFT code's difference from it on single points at a charge of 0, each with its own elements. That is because VASP's PAW files here are lighter. At a charge of +4 the shifted energy still lies about 0.14 eV above our DFT code's."}, "values": {"host_band_gap_in_HSE06_eV": 5.21, "stable_charges": [2, 0, -1], "further_charges_may_be_stable": true, "transition_levels": [{"charges": "+2/0", "above_valence_band_eV": 1.63, "below_conduction_band_eV": 3.58}, {"charges": "0/-1", "above_valence_band_eV": 4.8, "below_conduction_band_eV": 0.4}], "formation_energy_with_fermi_level_at_valence_band_top_eV": {"+2": 3.05, "+1": 4.93, "0": 6.31, "-1": 11.12, "-2": 16.7}, "formation_energy_with_fermi_level_in_mid_gap_eV": 6.31, "growth_for_these_energies": {"favours_the_defect": "most", "chemical_potentials_from_elements_at_0_K_eV": {"Ar": 0.0}, "in_equilibrium_with": ["elemental Ar"]}, "unpaired_electrons": {"+2": 0, "0": 0, "-1": 1}, "capture_of_a_carrier": {"charge_before": 2, "captures": "electron", "zero_phonon_line_eV": 3.33, "relaxation_energy_eV": null, "mean_phonon_energy_meV": null, "huang_rhys_factor": null, "classical_barrier_to_nonradiative_capture_eV": null, "emission_peak_if_radiative_eV": null, "emission_width_at_300_K_eV": null}}, "bader_charges": {"method": "Bader's partition of r²SCAN's density in our DFT code, on VASP's structures and spins, in units of e. They are usually much smaller than formal charges.", "by_the_cell's_charge": {"+4": {"guest": -0.03, "nearest_neighbours": [{"element": "Zr", "count": 4, "mean_charge": 2.67, "in_the_perfect_crystal": 2.69}, {"element": "O", "count": 10, "mean_charge": -1.15, "in_the_perfect_crystal": -1.34}]}, "+2": {"guest": -0.04, "nearest_neighbours": [{"element": "Zr", "count": 4, "mean_charge": 2.66, "in_the_perfect_crystal": 2.69}, {"element": "O", "count": 10, "mean_charge": -1.27, "in_the_perfect_crystal": -1.34}]}, "0": {"guest": -0.06, "nearest_neighbours": [{"element": "Zr", "count": 3, "mean_charge": 2.66, "in_the_perfect_crystal": 2.69}, {"element": "O", "count": 7, "mean_charge": -1.34, "in_the_perfect_crystal": -1.34}]}, "−1": {"guest": -0.1, "nearest_neighbours": [{"element": "Zr", "count": 3, "mean_charge": 2.54, "in_the_perfect_crystal": 2.69}, {"element": "O", "count": 7, "mean_charge": -1.34, "in_the_perfect_crystal": -1.34}]}}}, "second_code": {"method": "Our DFT code repeated the stable states in r²SCAN as single points on VASP's structures and spins, with its own PAW files and its own energies of the elements. It then searched each for a lower electronic state, with the spin free and the atoms held. The structures, the band edges, any change in a larger supercell and any hydrogen-like estimate are taken from the first calculation, so those aren't checked.", "levels_above_valence_band": {"(+2/0)": {"VASP_eV": 1.63, "dft_eV": 1.66, "difference_as_percent_of_the_gap": 0.5}, "(0/−1)": {"VASP_eV": 4.8, "dft_eV": 4.8, "difference_as_percent_of_the_gap": -0.1}}, "formation_energy_from_the_elements_in_mid_gap": {"VASP_eV": 6.33, "dft_eV": 6.31, "difference_as_percent": -0.3}, "search_by_charge": {"+4": "It found no state more than 0.05 eV lower.", "+2": "It found no state more than 0.05 eV lower.", "0": "It found no state more than 0.05 eV lower.", "−1": "It found no state more than 0.05 eV lower."}}, "g0w0": {"method": "Our DFT code ran G₀W₀ from r²SCAN, without spin–orbit coupling, on the host's own cell, with a k-mesh of 3×3×3, and on the defect's closed shells, with the supercell's 72 sites and one k-point. A closed shell's quasiparticle gives the level with the atoms held, and our own code corrects that for the cell's size, taking its charge as a point. VASP's energy of the relaxation that follows is added where an electron leaves, and subtracted where one arrives. A level that takes several electrons at once is the mean of its steps. These levels weren't converged in the cell's size or checked against measurements, and a d or f level can depend strongly on the functional from which G₀W₀ starts.", "host's_gap_eV": 5.5, "levels": {"(+2/0)": {"r²SCAN's_level_as_percent_of_HSE06's_gap": 31, "G₀W₀'s_level_above_its_valence_band_eV": 1.67, "as_percent_of_its_gap": 30, "steps": [{"from_charge": 2, "to_charge": 1, "G₀W₀'s_level_with_the_atoms_held_eV": 5.18, "r²SCAN's_relaxation_energy_eV": 3.03, "change_in_a_larger_supercell_eV": 0.07, "doubt": "With the atoms held in the first supercell, the carrier may be mixed with its band, so this relaxation energy isn't settled, and the level is less sure."}, {"from_charge": 0, "to_charge": 1, "G₀W₀'s_level_with_the_atoms_held_eV": 0.18, "r²SCAN's_relaxation_energy_eV": 1.01, "change_in_a_larger_supercell_eV": -0.05}]}, "(0/−1)": {"r²SCAN's_level_as_percent_of_HSE06's_gap": 92, "G₀W₀'s_level_above_its_valence_band_eV": 5.15, "as_percent_of_its_gap": 94, "steps": [{"from_charge": 0, "to_charge": -1, "G₀W₀'s_level_with_the_atoms_held_eV": 5.57, "r²SCAN's_relaxation_energy_eV": 0.41, "change_in_a_larger_supercell_eV": -0.01}]}}}}, "HSE06": {"method": {"name": "HSE06 supercell at one k-point, with the atoms relaxed from where r²SCAN left them after a search in PBEsol, and corrected for its size, with r²SCAN's changes of energy in a larger supercell of 144 atoms", "program": "Our DFT code, after the semilocal runs in VASP 6.6.1, with our own scripts for the search, the relaxations and the size correction", "known_error": "As it's run here, against 9 measured levels of interstitials (all in Si or Ge), this method was 0.13 eV off on average, or 12% of the gap (28% at worst), where guessing mid-gap is 26% off. Any that it didn't find in the gap (2) count as at its edge. That missed our pass mark, since it lacked over a fifth of the levels. It gave no value for 1 more. The tests of the method as it's run here weren't blind: the calculation, and our rules for which values count, were refined after results on those cases had been seen, though nothing was fitted to them."}, "values": {"host_band_gap_eV": 5.29, "stable_charges": [2, 0, -1], "further_charges_may_be_stable": true, "transition_levels": [{"charges": "+2/0", "above_valence_band_eV": 1.74, "below_conduction_band_eV": 3.55}, {"charges": "0/-1", "above_valence_band_eV": 4.95, "below_conduction_band_eV": 0.34}]}}, "DD-RSH-CAM": {"method": {"name": "DD-RSH-CAM supercell at one k-point, with the atoms relaxed from where r²SCAN left them after a search in PBEsol, and corrected for its size, with r²SCAN's changes of energy in a larger supercell of 144 atoms", "program": "Our DFT code, after the semilocal runs in VASP 6.6.1, with our own scripts for the search, the relaxations and the size correction", "known_error": "As it's run here, against 9 measured levels of interstitials (all in Si or Ge), this method was 0.23 eV off on average, or 20% of the gap (54% at worst), and mostly too high, where guessing mid-gap is 26% off. Any that it didn't find in the gap (2) count as at its edge. That missed our pass mark, since it lacked over a fifth of the levels. It gave no value for 1 more. The tests of the method as it's run here weren't blind: the calculation, and our rules for which values count, were refined after results on those cases had been seen, though nothing was fitted to them."}, "values": {"host_band_gap_eV": 6.33, "stable_charges": [2, 0, -1], "further_charges_may_be_stable": true, "transition_levels": [{"charges": "+2/0", "above_valence_band_eV": 2.42, "below_conduction_band_eV": 3.9}, {"charges": "0/-1", "above_valence_band_eV": 5.63, "below_conduction_band_eV": 0.7}]}}}, "agreement": "The functionals r²SCAN, HSE06 and DD-RSH-CAM agree that this defect can turn positive (a donor level) or negative (an acceptor level), and that it is stable at a charge of +2, 0 and −1. A level counts here however deep it is, and needn't dope the crystal. Further charges may be stable in each. Of the levels that can be compared, (+2/0) differs most: r²SCAN, HSE06 and DD-RSH-CAM put it 31%, 33% and 38% of the way up their gaps, and differ by 7% of the gap. These results aren't independent: the hybrids start from r²SCAN's structures and spins, or from each other's, and try no other charge, and r²SCAN takes HSE06's band edges.", "formation_energy_from_the_elements_in_mid_gap": {"about": "The guest comes from its element at 0 K, and any atom that it replaces returns to its own, so no compound limits their chemical potentials. The Fermi level is in the middle of HSE06's gap, and each method has its own lowest charge there. The elements have r²SCAN's structures and magnetic orders in each method, but for weak moments and moves worth under 0.05 eV, and any change that r²SCAN found in a larger supercell is added in each. Unless it's noted otherwise, the r²SCAN and rev-vdW-DF2 values are VASP's, shifted by our DFT code's difference from it on single points in r²SCAN. The HSE06 value comes from the same code and supercells as its levels, with no dispersion forces. The rev-vdW-DF2 value comes from single points in VASP on r²SCAN's structures and spins, at each charge within 0.5 eV of the lowest in r²SCAN. HSE06's and rev-vdW-DF2's formation energies haven't been checked against measurements.", "r²SCAN": {"program": "VASP, shifted towards our DFT code", "charge": 0, "energy_eV": 6.31}, "HSE06": {"program": "our DFT code", "charge": 0, "energy_eV": 6.55, "by_charge_with_fermi_level_at_valence_band_top_eV": {"+2": 3.08, "0": 6.55, "−1": 11.5}}, "rev-vdW-DF2": {"program": "VASP, shifted towards our DFT code", "charge": 0, "energy_eV": 5.89}, "agreement": {"on_the_sign": "they agree", "spread_eV": 0.66, "spread_as_percent_of_the_mean_size": 11}}, "explaining_quantities": {"about": "These are for the first supercell, and the charges that came out stable, except those whose energy is only an estimate. Each functional relaxes from the last one's structure, and stops once it's predicted to gain under 8 meV more (16 in r²SCAN, after its first step), so distances may be a few hundredths of an Å off its own minimum, or still the last one's. One k-point can split bonds that should be equal, by as much as 6% for a soft centre in a narrow gap, and so a splitting of that size doesn't show a real distortion. A guest's move off its site may be false too. Orbitals are Kohn–Sham ones at the supercell's one k-point, which misses the band edges, and count from that functional's own valence-band top with no correction for the cell's charge, so they aren't transition levels. The nearest atoms needn't all be bonded.", "host_band_edges_on_r²SCAN's_structure_with_the_mean_potentials_aligned": {"r²SCAN": {"valence_band_top_eV": 0.0, "conduction_band_bottom_eV": 4.15}, "HSE06": {"valence_band_top_eV": -0.7, "conduction_band_bottom_eV": 4.51}}, "host_static_permittivity_in_r²SCAN_principal_values": [16.5, 21.0, 22.8], "r²SCAN": {"moments_and_shares": "within VASP's atomic spheres", "by_charge": {"+4": {"is_settled": false, "nearest_atoms_Å": {"Zr": [2.56, 2.8, 2.85], "O": [2.61, 2.65, 2.7, 2.77, 2.77, 2.8, 2.93, 2.94, 3.01]}, "largest_move_of_a_host_atom_Å": 1.68, "the_cell's_moment_μB": 0, "highest_filled_orbital": {"eV": -0.1, "percent_on_the_guest": 0}, "lowest_empty_orbital": {"eV": 3.66, "percent_on_the_guest": 0}}, "+2": {"no_atom_moved_in_this_functional": true, "nearest_atoms_Å": {"O": [2.49, 2.57, 2.74, 2.76, 2.82, 2.86, 2.88, 2.89, 2.9], "Zr": [2.54, 2.54, 2.84]}, "largest_move_of_a_host_atom_Å": 1.91, "the_cell's_moment_μB": 0, "highest_filled_orbital": {"eV": -0.06, "percent_on_the_guest": 0}, "lowest_empty_orbital": {"eV": 4.08, "percent_on_the_guest": 0}}, "0": {"no_atom_moved_in_this_functional": true, "nearest_atoms_Å": {"O": [2.36, 2.39, 2.45, 2.51, 2.6, 2.7, 2.71], "Zr": [2.51, 2.6, 2.67]}, "largest_move_of_a_host_atom_Å": 0.73, "the_cell's_moment_μB": 0, "highest_filled_orbital": {"eV": 0.2, "percent_on_the_guest": 8}, "lowest_empty_orbital": {"eV": 4.19, "percent_on_the_guest": 0}}, "-1": {"nearest_atoms_Å": {"O": [2.41, 2.41, 2.46, 2.53, 2.59, 2.71, 2.73], "Zr": [2.53, 2.55, 2.69, 2.97]}, "largest_move_of_a_host_atom_Å": 0.78, "the_cell's_moment_μB": 1, "moment_on_the_guest_μB": -0.01, "highest_filled_orbital": {"eV": 3.88, "percent_on_the_guest": 0}, "lowest_empty_orbital": {"eV": 4.31, "percent_on_the_guest": 0}}}}, "HSE06": {"moments_and_shares": "Hirshfeld's and Voronoi's, in our DFT code", "by_charge": {"+4": {"is_settled": false, "nearest_atoms_Å": {"Zr": [2.56, 2.82, 2.86], "O": [2.59, 2.64, 2.72, 2.74, 2.77, 2.82, 2.94, 2.95, 3.02]}, "largest_move_of_a_host_atom_Å": 1.68, "the_cell's_moment_μB": 0, "highest_filled_orbital": {"eV": -0.08, "percent_on_the_guest": 0}, "lowest_empty_orbital": {"eV": 5.25, "percent_on_the_guest": 2}}, "+2": {"nearest_atoms_Å": {"O": [2.49, 2.56, 2.74, 2.78, 2.84, 2.86, 2.88, 2.89, 2.91], "Zr": [2.54, 2.55, 2.85]}, "largest_move_of_a_host_atom_Å": 1.9, "the_cell's_moment_μB": 0, "highest_filled_orbital": {"eV": -0.04, "percent_on_the_guest": 0}, "lowest_empty_orbital": {"eV": 5.33, "percent_on_the_guest": 2}}, "0": {"nearest_atoms_Å": {"O": [2.36, 2.38, 2.45, 2.49, 2.61, 2.7, 2.7], "Zr": [2.52, 2.61, 2.68]}, "largest_move_of_a_host_atom_Å": 0.71, "the_cell's_moment_μB": 0, "highest_filled_orbital": {"eV": 0.2, "percent_on_the_guest": 7}, "lowest_empty_orbital": {"eV": 5.36, "percent_on_the_guest": 4}}, "-1": {"nearest_atoms_Å": {"O": [2.4, 2.4, 2.47, 2.51, 2.6, 2.72, 2.72], "Zr": [2.53, 2.54, 2.7, 2.99]}, "largest_move_of_a_host_atom_Å": 0.76, "the_cell's_moment_μB": 1, "moment_on_the_guest_μB": 0.05, "highest_filled_orbital": {"eV": 4.36, "percent_on_the_guest": 5}, "lowest_empty_orbital": {"eV": 5.45, "percent_on_the_guest": 1}}}}, "DD-RSH-CAM": {"moments_and_shares": "Hirshfeld's and Voronoi's, in our DFT code", "by_charge": {"+4": {"is_settled": false, "nearest_atoms_Å": {"Zr": [2.56, 2.83, 2.86], "O": [2.57, 2.63, 2.72, 2.74, 2.76, 2.85, 2.96, 2.97, 3.0]}, "largest_move_of_a_host_atom_Å": 1.66, "the_cell's_moment_μB": 0, "highest_filled_orbital": {"eV": -0.13, "percent_on_the_guest": 0}, "lowest_empty_orbital": {"eV": 6.3, "percent_on_the_guest": 2}}, "+2": {"nearest_atoms_Å": {"O": [2.49, 2.54, 2.71, 2.77, 2.84, 2.86, 2.87, 2.89, 2.93], "Zr": [2.54, 2.56, 2.83]}, "largest_move_of_a_host_atom_Å": 1.89, "the_cell's_moment_μB": 0, "highest_filled_orbital": {"eV": -0.1, "percent_on_the_guest": 0}, "lowest_empty_orbital": {"eV": 6.35, "percent_on_the_guest": 2}}, "0": {"nearest_atoms_Å": {"O": [2.36, 2.38, 2.45, 2.49, 2.63, 2.69, 2.69], "Zr": [2.51, 2.61, 2.68]}, "largest_move_of_a_host_atom_Å": 0.66, "the_cell's_moment_μB": 0, "highest_filled_orbital": {"eV": 0.12, "percent_on_the_guest": 7}, "lowest_empty_orbital": {"eV": 6.37, "percent_on_the_guest": 4}}, "-1": {"nearest_atoms_Å": {"O": [2.39, 2.41, 2.46, 2.49, 2.62, 2.7, 2.71], "Zr": [2.53, 2.54, 2.69, 2.98]}, "largest_move_of_a_host_atom_Å": 0.72, "the_cell's_moment_μB": 1, "moment_on_the_guest_μB": 0.05, "highest_filled_orbital": {"eV": 4.57, "percent_on_the_guest": 5}, "lowest_empty_orbital": {"eV": 6.47, "percent_on_the_guest": 1}}, "-2": {"is_settled": false, "nearest_atoms_Å": {"O": [2.39, 2.42, 2.45, 2.51, 2.61, 2.7, 2.76], "Zr": [2.52, 2.53, 2.77, 2.94]}, "largest_move_of_a_host_atom_Å": 0.66, "the_cell's_moment_μB": 0, "highest_filled_orbital": {"eV": 4.88, "percent_on_the_guest": 2}, "lowest_empty_orbital": {"eV": 6.5, "percent_on_the_guest": 1}}}}}, "structure": {"host": {"relaxed_in": "r²SCAN", "relaxed_by": "our DFT code", "cell": {"a": 5.153, "b": 5.225, "c": 5.33, "beta": 99.41}, "sites": [["Zr", "4e", 0.2239, 0.0421, 0.2903], ["O", "4e", 0.0504, 0.7427, 0.5221], ["O", "4e", 0.4311, 0.167, 0.6554]], "starting_structure": "a measured one from the Crystallography Open Database"}, "defect_in_r²SCAN": {"supercell_vectors_Å": [[6.014, -5.225, -5.27], [6.014, 5.225, -5.27], [3.43, 0.0, 10.51]], "the_16_nearest_atoms_from_the_guest_by_charge_Å": {"+4, not settled": [["Zr", -2.42, 0.26, 0.81], ["O", 0.38, -1.84, -1.81], ["O", -1.11, 2.01, 1.32], ["O", 2.13, 1.36, -0.96], ["O", 1.67, 1.41, 1.69], ["O", -1.07, 0.93, 2.37], ["Zr", 1.16, -2.54, 0.14], ["O", -0.34, 0.95, -2.61], ["Zr", 1.45, -0.13, -2.45], ["O", -0.5, -1.7, 2.34], ["O", -2.61, -1.17, -0.67], ["O", 2.63, -1.21, -0.82], ["O", 2.11, -1.26, 1.76], ["Zr", 0.84, -0.11, 2.94], ["Zr", 1.11, 2.98, 0.37], ["O", -0.73, -3.25, 0.06]], "+2": [["O", -1.02, 2.27, -0.12], ["Zr", -2.37, 0.74, 0.54], ["Zr", 1.12, -2.29, -0.02], ["O", 0.33, -1.57, -2.01], ["O", 1.98, -0.96, 1.63], ["O", 1.55, 1.72, 1.51], ["O", 2.02, 1.62, -1.13], ["Zr", 0.59, 0.27, 2.77], ["O", -1.23, 1.21, 2.28], ["O", -0.5, -1.54, 2.37], ["O", 2.56, -0.94, -0.95], ["O", -2.64, -0.81, -0.88], ["Zr", 1.4, 0.14, -2.59], ["O", -0.42, 1.18, -2.74], ["O", -0.79, -2.96, -0.12], ["Zr", 3.2, 0.6, 0.48]], "0": [["O", -0.8, -1.43, 1.7], ["O", -1.28, 1.97, 0.43], ["O", 1.96, 1.26, -0.75], ["O", 0.07, -1.98, -1.54], ["Zr", 1.21, -0.27, -2.18], ["O", -0.58, 0.86, -2.38], ["Zr", -2.34, 0.14, 1.12], ["Zr", 0.69, -2.51, 0.58], ["O", 1.35, 1.31, 1.95], ["O", 2.31, -1.34, -0.45], ["Zr", 0.65, 2.84, 0.61], ["Zr", 2.98, 0.19, 0.95], ["O", 1.79, -1.37, 2.17], ["O", -2.85, -1.32, -0.39], ["Zr", 0.24, -0.35, 3.24], ["O", -1.44, 0.83, 2.88]], "-1": [["O", -1.27, 2.0, 0.45], ["O", -0.74, -1.52, 1.72], ["O", 1.99, 1.26, -0.74], ["O", 0.1, -2.0, -1.54], ["Zr", 1.25, -0.28, -2.18], ["Zr", -2.29, 0.11, 1.1], ["O", -0.55, 0.84, -2.39], ["Zr", 0.71, -2.53, 0.59], ["O", 1.37, 1.29, 1.95], ["O", 2.34, -1.34, -0.44], ["Zr", 0.67, 2.83, 0.61], ["O", -2.79, -1.39, -0.43], ["Zr", 3.0, 0.17, 0.95], ["O", 1.84, -1.38, 2.18], ["Zr", 0.25, -0.36, 3.23], ["Zr", -1.79, 2.34, -1.59]]}}}, "notes": {"on all the methods": ["Where this defect is positive or negative, the Ar atom itself probably stays neutral, and the carriers lie mostly on the host's atoms, so those levels aren't Ar's own. It wasn't tested whether the same distortion would hold them without the Ar, and no barrier to it was calculated.", "Charges from +4 to −2 were calculated, in a supercell of 72 atoms whose images lie 9.6 Å apart. There, at one mean-value k-point, away from Γ, VASP relaxed 105 defect structures with PBEsol, and then, with r²SCAN, the best at each charge that the defect held. A relaxation stops, often at its first step in the second functional, once it is predicted to gain under 4 meV more in the first or 8 meV in the second (16 after its first step), and that gain is counted. One that runs out of steps may have up to 50 meV left. The size correction (after Kumagai and Oba) uses a static permittivity of 17 to 23 by axis. Of the structures in PBEsol, 48 began from random places, at charges of +2, +1, 0 and −1, and two of these came to no usable end. Where PBEsol left other forms near the best there, the lowest few were relaxed in r²SCAN too. Last, at +4, 16 in PBEsol began with two of the host's O atoms joined, which led to a lower state at a charge of +4 and +3. That stage, with its finds carried to nearby charges, lowered the first supercell's own state by 1.63 eV at +4, 1.41 eV at +3 and 0.11 eV at +1. Since the first supercell's size can decide between close structures, one more of them, at a charge of +2, was relaxed in r²SCAN in a larger one too. No clearly lower state came of that.", "Only its likeliest places and some random ones were calculated, so a lower one may have been missed.", "A guest that takes a host atom's site, and leaves that atom between the others, can count as this defect too, but the search often misses such forms. The values aren't compared with those of the two as separate defects, which may cost less.", "Only the nearest neighbours are listed, so longer bonds may be left out.", "Every value leaves out spin–orbit coupling, which in r²SCAN hardly changes the host's gap.", "The host was relaxed with its symmetry kept. On a coarser k-mesh that both codes took, VASP's gap with the supercell's PAW files differs from our DFT code's in HSE06 by +0.003 eV (+0.1%), and in DD-RSH-CAM by +0.014 eV (+0.2%).", "DD-RSH-CAM's share of exact exchange comes from the electronic permittivity in r²SCAN, and wasn't made self-consistent. Fitted to the screening in the random-phase approximation on r²SCAN's bands, its inverse range is 1.47 Å⁻¹.", "The search can still miss a lower structure. In 91 settled defects of a random sample, twelve further random starting structures at each charge that they held lowered the least energy at some Fermi level by over 0.1 eV in 11, in r²SCAN's first supercell. The median of those falls was 0.4 eV (17% of the gap), and the largest 1.9 eV. Counting unstable charges too, 27 of 424 states fell by over 0.1 eV. This record's values include no such further random structures.", "At a charge of +1, the search's last stage replaced its earlier state, for a gain of under 0.5 eV. That earlier state could still be the lower in a larger supercell or a hybrid.", "To scale any error here, 0.1 eV is 1.9% of this crystal's gap in HSE06. The tests and other runs of ours that the methods' notes cite mostly used earlier builds of the programs."], "on r²SCAN": ["Aligned by the mean electrostatic potential, HSE06's valence-band top lies 0.70 eV below r²SCAN's, and its conduction-band bottom 0.36 eV above r²SCAN's, whose gap is 4.15 eV with the supercell's settings. Unless it is said below, a deep level stays put while those edges move, so its depth changes by that edge's shift.", "With r²SCAN, VASP also relaxed the states that are stable or nearly so in a larger supercell, of 144 atoms whose images lie 12.5 Å apart, and corrected them likewise. That changed their energies by +0.24 eV at +4, +0.07 eV at +3, +0.04 eV at +2, +0.11 eV at +1, +0.06 eV at 0 and +0.05 eV at −1. The results include those changes, while the structures and the relaxation that follows a capture are the first cell's. Any other charge takes the change of the nearest one that was repeated. Counting from the valence-band top, the first cell alone gave (+4/+2) at 0.55 eV; (+2/0) at 1.62 eV; (0/−1) at 4.81 eV. Not all of that is settled. A still larger cell might move (+4/+2) by up to as much again, either way.", "Where one more hole or electron leaves the structure and the other spins much as they were, the number of such carriers that are taken to move with their band edge grows by at most one, and beyond the stable charges it doesn't fall. ", "The level (+2/0) takes more than one electron at once (negative U), and there the charge +1 lies 0.25 eV higher.", "At a charge of 0, it has 7 O at 2.36 to 2.71 Å and 3 Zr at 2.51 to 2.67 Å, and one O atom has moved 0.7 Å away from it. At a charge of −1, with one unpaired electron and 55% of the atoms' spin on one Zr, it has 7 O at 2.41 to 2.73 Å and 3 Zr at 2.53 to 2.69 Å, and one O atom has moved 0.8 Å away from it. At a charge of +2, it has 10 O at 2.49 to 3.01 Å and 4 Zr at 2.54 to 2.95 Å, and one O atom has moved 1.9 Å away from it, and two O have formed a bond of 1.51 Å. At a charge of +4, it has 4 Zr at 2.56 to 3.06 Å and 10 O at 2.61 to 3.02 Å, and 2 O atoms have moved 1.4 to 1.7 Å off their sites, and two O have formed a bond of 1.50 Å.", "At a charge of +2 the defect can capture an electron from the conduction-band bottom, which frees 3.33 eV. The atoms then rearrange, by 14.1 amu^½ Å in mass-weighted distance. An atom moves by 1.5 Å or more, even to the nearest copy of the final structure. Any error in HSE06's gap passes into these energies. This capture is at the level (+2/+1), 1.88 eV above the valence-band top and 3.33 eV below the conduction-band bottom. That isn't among the levels above, since the state at a charge of +1 misses being stable by 0.25 eV where it comes nearest. In that state, with one unpaired electron and 87% of the atoms' spin on two O, it has 8 O at 2.43 to 2.90 Å and 4 Zr at 2.52 to 2.80 Å, and one O atom has moved 1.5 Å away from it. With the atoms held, the captured electron's level lies near its band as the supercell's own run has that, which needn't be at the edge from which these energies count. So it may be mixed with that band's states, which would weaken the forces, and the relaxation energy, the phonons' energy, the Huang–Rhys factor, the barrier and any emission aren't settled. One pair of parabolas doesn't describe so long a move, so the phonons' energy, the Huang–Rhys factor and the barrier can't be trusted. In our tests of an earlier version of this method in GaN, emission peaks were 0.15 to 0.9 eV too low, or 4 to 26% of its gap.", "At a charge of +4, but for the move of the valence-band top to HSE06's, holes are bound hardly more deeply than in the perfect crystal, if at all, and may lie on the host. So that charge isn't counted. Whether a charge more positive than +2 is stable isn't known, since that turns on an energy that this method can't give.", "These numbers aren't settled, and are only for information. With the Fermi level at the valence-band top, the formation energy came out at 2.15 eV at a charge of +4 and 2.62 eV at +3. Counted from the valence-band top, the runs put the level (+4/+2) at 0.45 eV.", "At a charge of −2, where it isn't stable, the last carriers may be the band's own, which only so small a cell holds near the defect. HSE06 often makes so wide a gap too narrow, by a few tenths of an eV or, in the widest, by over 2 eV, so levels may lie further from one edge or both than is given, and one just inside the true gap may be missed. The edges' error also passes into the formation energies of charged states, and of those with a shallow or localised carrier.", "At a charge of +2, some of the holes are in a bond between the host's own O atoms. In r²SCAN the lowest such bond that we found in the perfect crystal, calculated likewise, has its own level (+2/0) 0.51 eV above the valence-band top. To move two of the defect's holes into one far away would cost 2.24 eV at +2.", "The chemical potentials rest on energies at 0 K in r²SCAN, by our DFT code, of the elements, the host and any competing phases, each relaxed within its symmetry and searched for lower magnetic states in small cells. Those phases were picked from lists of known and predicted crystals by earlier calculations and learned potentials' estimates, so one may have been missed. Unmeasured cells that seem to be only the host with a little of the guest weren't counted.", "Between the charges +4 and +2 this Ar's Bader charge changes by only 0.01 e, so the carriers that make that difference probably lie mostly on the host's atoms.", "Between the charges +2 and 0 this Ar's Bader charge changes by only 0.02 e, so the carriers that make that difference probably lie mostly on the host's atoms.", "Between the charges 0 and −1 this Ar's Bader charge changes by only 0.04 e, so the carriers that make that difference probably lie mostly on the host's atoms."], "on HSE06": ["Our DFT code then relaxed the perfect cell and seven of the defect's structures in HSE06, on the same lattice. The perfect cell's atoms moved by up to 0.01 Å, which gained 0.04 eV, and the defect's structures were given the same moves beforehand. The valence-band top and the gap of 5.29 eV are HSE06's by our DFT code for the crystal's own cell, whose atoms were relaxed likewise, but on a k-mesh and with its symmetry kept. That widened the gap by 0.08 eV.", "The study in r²SCAN has these doubts. At a charge of +4, but for the move of the valence-band top to HSE06's, holes are bound hardly more deeply than in the perfect crystal, if at all, and may lie on the host. So that charge isn't counted. Whether a charge more positive than +2 is stable isn't known, since that turns on an energy that this method can't give. The hybrid started only from its structures, so a level beside a charge of +4 isn't settled here either.", "At a charge of +4, some of the holes are in a bond between the host's own O atoms. In HSE06 the lowest such bond that we found in the perfect crystal, calculated likewise, has its own level (+2/0) 0.67 eV above the valence-band top. The defect's state in HSE06 lies 0.12 eV higher than it would with such holes in such bonds far away, so they are taken as the host's, and that method counts no charge from +4 up. Whether a charge more positive than +2 is stable isn't known.", "At each structure's end our DFT code searched for a lower electronic state, with the net spin free. The atoms were held in that search, so it can miss a state that is lower only once they have moved. At a charge of −2 the state that counts is that search's, with opposed moments and no net spin, and lies 0.11 eV below the state with no net spin from which the search began, which is part of its gain on relaxing.", "With r²SCAN, VASP also relaxed the states that are stable or nearly so in a larger supercell, of 144 atoms whose images lie 12.5 Å apart, and corrected them likewise. That changed their energies by +0.24 eV at +4, +0.07 eV at +3, +0.04 eV at +2, +0.11 eV at +1, +0.06 eV at 0 and +0.05 eV at −1. HSE06 wasn't run in that cell, and its energies at those charges are given the same changes. A still larger cell might move a level by up to as much again, either way. Any other charge takes the change of the nearest one that was repeated.", "As the Fermi level rises through the gap, the defect's charge seems to go from +4 to +2, then 0, then −1. (+4/+2) isn't settled, and came out 0.61 eV above the valence-band top and 4.68 eV below the conduction-band bottom. It takes more than one electron at once (negative U), and there the charge +3 lies 0.14 eV higher. (+2/0) lies 1.74 eV above the valence-band top and 3.55 eV below the conduction-band bottom. It takes more than one electron at once (negative U), and there the charge +1 lies 0.35 eV higher. (0/−1) lies 4.95 eV above the valence-band top and 0.34 eV below the conduction-band bottom.", "Counting from the valence-band top, the study from r²SCAN's energies, in HSE06's gap of 5.21 eV on r²SCAN's structure, has (+4/+2) at 0.45 eV; (+2/0) at 1.63 eV; (0/−1) at 4.81 eV. Not all of that study's levels are settled.", "At a charge of 0, it has 7 O at 2.36 to 2.70 Å and 3 Zr at 2.52 to 2.68 Å, and one O atom has moved 0.7 Å away from it. At a charge of −1, with one unpaired electron and 54% of the atoms' spin on one Zr, it has 7 O at 2.40 to 2.72 Å and 3 Zr at 2.53 to 2.70 Å, and one O atom has moved 0.8 Å away from it. At a charge of +2, it has 9 O at 2.49 to 2.91 Å and 4 Zr at 2.54 to 2.96 Å, and one O atom has moved 1.9 Å away from it, and two O have formed a bond of 1.45 Å. At a charge of +4, it has 4 Zr at 2.56 to 3.06 Å and 10 O at 2.59 to 3.02 Å, and 2 O atoms have moved 1.4 to 1.7 Å off their sites, and two O have formed a bond of 1.45 Å.", "The defect's own relaxation in HSE06 gained 0.09 eV at +4, 0.20 eV at +3, 0.07 eV at +2, 0.02 eV at +1, 0.01 eV at 0, 0.03 eV at −1 and 0.24 eV at −2.", "The following capture's numbers are only for information, and aren't settled, since one of its two states isn't counted as stable. At a charge of +2 the defect can capture an electron from the conduction-band bottom, which frees 3.20 eV. The atoms then rearrange, by 14.3 amu^½ Å in mass-weighted distance, and give 3.17 eV to phonons, so the emission peaks at 0.02 eV. Of that relaxation, 0.26 eV is the correction for the cell's size, mostly for the ions' polarisation beyond it. The motion and its forces are only those within the cell. An atom moves by 1.5 Å or more, even to the nearest copy of the final structure. By the forces that set off that motion, the phonons' mean energy is 12 meV, and so the Huang–Rhys factor is 265. That makes the band 0.46 eV wide at half its height in the cold, and 0.96 eV at 300 K. The two states' parabolas cross 0.00 eV up, which is the classical barrier to capture without light. Any error in HSE06's gap passes into these energies. This capture is at the level (+2/+1), 2.09 eV above the valence-band top and 3.20 eV below the conduction-band bottom. That isn't among the levels above, since the state at a charge of +1 misses being stable by 0.35 eV where it comes nearest. In that state, with one unpaired electron and 92% of the atoms' spin on two O, it has 8 O at 2.43 to 2.90 Å and 4 Zr at 2.52 to 2.82 Å, and one O atom has moved 1.5 Å away from it.", "HSE06 often makes so wide a gap too narrow, by a few tenths of an eV or, in the widest, by over 2 eV, so levels may lie further from one edge or both than is given, and one just inside the true gap may be missed.", "At a charge of +2, some of the holes are in a bond between the host's own O atoms. In HSE06 the lowest such bond that we found in the perfect crystal, calculated likewise, has its own level (+2/0) 0.67 eV above the valence-band top. To move two of the defect's holes into one far away would cost 2.13 eV at +2."], "on DD-RSH-CAM": ["Our DFT code then relaxed the perfect cell and seven of the defect's structures in DD-RSH-CAM, on the same lattice. The perfect cell's atoms moved by up to 0.06 Å, which gained 0.17 eV, and the defect's structures were given the same moves beforehand. The valence-band top and the gap of 6.33 eV are DD-RSH-CAM's by our DFT code for the crystal's own cell, whose atoms were relaxed likewise, but on a k-mesh and with its symmetry kept. That widened the gap by 0.17 eV. DD-RSH-CAM's share of exact exchange falls from 100% at short range to 21% at long range, which is the inverse of the crystal's electronic permittivity, and is half way between at 0.3 Å. Where a band edge is made of d levels whose shell isn't full, DD-RSH-CAM's gap can be far too wide: by 1 to 3 eV in the monoxides from MnO to NiO (Liu et al., 2020, J. Phys.: Condens. Matter 32, 015502). In our tests it is 0.7 eV too wide in TiO₂, whose shell is empty, and in LiCoO₂, whose cobalt has no moment, it is 6.5 eV where HSE06 gives 4.2.", "The study in r²SCAN has these doubts. At a charge of +4, but for the move of the valence-band top to HSE06's, holes are bound hardly more deeply than in the perfect crystal, if at all, and may lie on the host. So that charge isn't counted. Whether a charge more positive than +2 is stable isn't known, since that turns on an energy that this method can't give. The hybrid started only from its structures, so a level beside a charge of +4 isn't settled here either.", "A charge of −2 isn't counted, since its last carriers may belong to the host, and stay near the defect only in so small a cell. But it may be a real state of the defect.", "At a charge of +4, some of the holes are in a bond between the host's own O atoms. In DD-RSH-CAM the lowest such bond that we found in the perfect crystal, calculated likewise, has its own level (+2/0) 1.36 eV above the valence-band top. The defect's state in DD-RSH-CAM lies 0.09 eV higher than it would with such holes in such bonds far away, so they are taken as the host's, and that method counts no charge from +4 up. Whether a charge more positive than +2 is stable isn't known.", "At each structure's end our DFT code searched for a lower electronic state, with the net spin free. The atoms were held in that search, so it can miss a state that is lower only once they have moved. At a charge of −2 the state that counts is that search's, with opposed moments and no net spin, and lies 0.11 eV below the state with no net spin from which the search began, which is part of its gain on relaxing.", "With r²SCAN, VASP also relaxed the states that are stable or nearly so in a larger supercell, of 144 atoms whose images lie 12.5 Å apart, and corrected them likewise. That changed their energies by +0.24 eV at +4, +0.07 eV at +3, +0.04 eV at +2, +0.11 eV at +1, +0.06 eV at 0 and +0.05 eV at −1. DD-RSH-CAM wasn't run in that cell, and its energies at those charges are given the same changes. A still larger cell might move a level by up to as much again, either way. Any other charge takes the change of the nearest one that was repeated.", "As the Fermi level rises through the gap, the defect's charge seems to go from +4 to +2, then 0, then −1, then −2. (+4/+2) isn't settled, and came out 1.31 eV above the valence-band top and 5.01 eV below the conduction-band bottom. It takes more than one electron at once, but there the charge +3 lies 0.08 eV higher, so near that a negative U isn't shown. (+2/0) lies 2.42 eV above the valence-band top and 3.90 eV below the conduction-band bottom. It takes more than one electron at once (negative U), and there the charge +1 lies 0.22 eV higher. (0/−1) lies 5.63 eV above the valence-band top and 0.70 eV below the conduction-band bottom. (−1/−2) isn't settled, and came out 6.08 eV above the valence-band top and 0.25 eV below the conduction-band bottom.", "Counting from the valence-band top, the study from r²SCAN's energies, in HSE06's gap of 5.2 eV, has (+4/+2) at 0.45 eV; (+2/0) at 1.63 eV; (0/−1) at 4.81 eV. That puts (+4/+2) 4.76 eV, (+2/0) 3.58 eV and (0/−1) 0.40 eV below HSE06's conduction-band bottom. Not all of that study's levels are settled.", "At a charge of 0, it has 7 O at 2.36 to 2.69 Å and 3 Zr at 2.51 to 2.68 Å. At a charge of −1, with one unpaired electron and 59% of the atoms' spin on one Zr, it has 7 O at 2.39 to 2.71 Å and 3 Zr at 2.53 to 2.69 Å, and one O atom has moved 0.7 Å away from it. At a charge of +2, it has 9 O at 2.49 to 2.93 Å and 4 Zr at 2.54 to 2.98 Å, and one O atom has moved 1.9 Å away from it, and two O have formed a bond of 1.44 Å. At a charge of −2, it has 7 O at 2.39 to 2.76 Å and 3 Zr at 2.52 to 2.77 Å. At a charge of +4, it has 4 Zr at 2.56 to 3.05 Å and 10 O at 2.57 to 3.02 Å, and 2 O atoms have moved 1.5 to 1.7 Å off their sites, and two O have formed a bond of 1.44 Å.", "The defect's own relaxation in DD-RSH-CAM gained 0.21 eV at +4, 0.46 eV at +3, 0.20 eV at +2, 0.10 eV at +1, 0.07 eV at 0, 0.10 eV at −1 and 0.37 eV at −2.", "The following capture's numbers are only for information, and aren't settled, since one of its two states isn't counted as stable. At a charge of +2 the defect can capture an electron from the conduction-band bottom, which frees 3.69 eV. Its luminescence isn't settled, since a carrier has a wide orbital, which in so small a cell gains too much by exchange with itself, so these numbers are only for information. The atoms then rearrange, by 14.5 amu^½ Å in mass-weighted distance, and give 3.39 eV to phonons, so the emission peaks at 0.30 eV. Of that relaxation, 0.26 eV is the correction for the cell's size, mostly for the ions' polarisation beyond it. The motion and its forces are only those within the cell. An atom moves by 1.5 Å or more, even to the nearest copy of the final structure. By the forces that set off that motion, the phonons' mean energy is 13 meV, and so the Huang–Rhys factor is 267. That makes the band 0.49 eV wide at half its height in the cold, and 1.00 eV at 300 K. The two states' parabolas cross 0.01 eV up, which is the classical barrier to capture without light. Any error in DD-RSH-CAM's gap passes into these energies. This capture is at the level (+2/+1), 2.64 eV above the valence-band top and 3.69 eV below the conduction-band bottom. That isn't among the levels above, since the state at a charge of +1 misses being stable by 0.22 eV where it comes nearest. In that state, with one unpaired electron and 66% of the atoms' spin on one O, it has 8 O at 2.45 to 2.90 Å and 4 Zr at 2.53 to 2.83 Å, and one O atom has moved 1.5 Å away from it.", "That near the conduction-band bottom, and at so high a charge, (−1/−2) may not lie in the gap at all, given the error of the correction for the cell's size.", "At a charge of +2, some of the holes are in a bond between the host's own O atoms. In DD-RSH-CAM the lowest such bond that we found in the perfect crystal, calculated likewise, has its own level (+2/0) 1.36 eV above the valence-band top. To move two of the defect's holes into one far away would cost 2.13 eV at +2."]}, "run_times": ["HSE06 single point, with a search for lower states, in our DFT code (72 atoms): 295 s on 8 vCPUs (AMD EPYC).", "HSE06 relaxation, with a search for lower states, in our DFT code, 4 runs (72 to 73 atoms): 188 to 2,154 s each on 8 vCPUs (AMD EPYC, Intel Xeon).", "HSE06 band edges of the host in our DFT code (12 atoms): 12 s on 16 vCPUs (AMD EPYC).", "HSE06 relaxation of the host's own cell in our DFT code (12 atoms): 41 s on 8 vCPUs (AMD EPYC).", "HSE06 band edges of the host in our DFT code (12 atoms): 31 s on 8 vCPUs (Intel Xeon).", "HSE06 relaxation, with a search for lower states, in our DFT code, 5 runs (73 atoms): 15 to 28 s each on one H200.", "DD-RSH-CAM single point, with a search for lower states, in our DFT code (72 atoms): 439 s on 8 vCPUs (AMD EPYC).", "DD-RSH-CAM relaxation, with a search for lower states, in our DFT code, 4 runs (72 to 73 atoms): 479 to 2,815 s each on 8 vCPUs (AMD EPYC, Intel Xeon).", "DD-RSH-CAM band edges of the host in our DFT code (12 atoms): 20 s on 16 vCPUs (AMD EPYC).", "DD-RSH-CAM relaxation of the host's own cell in our DFT code (12 atoms): 230 s on 8 vCPUs (Intel Xeon).", "DD-RSH-CAM band edges of the host in our DFT code (12 atoms): 51 s on 8 vCPUs (AMD EPYC).", "DD-RSH-CAM relaxation, with a search for lower states, in our DFT code, 5 runs (73 atoms): 27 to 50 s each on one H200.", "HSE06 single point, with a search for lower states, in our DFT code (73 atoms): 15 s on one H200.", "DD-RSH-CAM single point, with a search for lower states, in our DFT code (73 atoms): 26 s on one H200.", "HSE06 single point of a reference in our DFT code (1 atoms): 6 s on 8 vCPUs (AMD EPYC).", "r²SCAN single point, with a search for lower states, in our DFT code, 5 runs (72 to 73 atoms): 36 to 105 s each on 8 vCPUs (AMD EPYC, Intel Xeon).", "r²SCAN single point of a reference in our DFT code (1 atoms): 6 s on 8 vCPUs (Intel Xeon).", "G₀W₀ of the host in our DFT code (12 atoms): 22 s on 16 vCPUs (AMD EPYC).", "G₀W₀ of a doped supercell in our DFT code, 2 runs (73 atoms): 54 to 55 s each on 16 vCPUs (AMD EPYC)."]}